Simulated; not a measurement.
{"formula": "BaFe2AsP", "space_group": "I4mm", "property": "magnetic moments under pressure", "method": {"name": "r²SCAN, from cells of slightly less and more volume with the shape and atoms relaxed, at 0 K", "program": "dft", "known_error": "In our tests of r²SCAN on three strongly magnetic metals, the net moment's fall with pressure was within 12% of the measured one in two of them, but three times too small in YFe₂, and in 29 crystals whose d ln m/d ln V was 1 or more, another meta-GGA found no magnetic order in half, and typically differed by a factor of two in the rest."}, "notes": ["The remaining notes are on the crystal's structure and ground state.", "r²SCAN puts the magnetic metals Cr, Fe and Co too low in energy beside many of their compounds, so one that has been made can seem unstable, most of all where that element is among its competing phases.", "In square sheets of Fe in tetrahedra, r²SCAN gives moments that are too large, and often a gap. Real crystals with such sheets are mostly metals, with smaller moments or, as in FeSe and LiFeAs, no magnetic order.", "r²SCAN can give a metal moments that are too large, or that the real one lacks, and can choose the wrong order."], "caution": "The crystal's structure or ground state is in some doubt; see the notes after the results.", "values": {"log_moment_slope_with_log_volume": 0.64, "hydrostatic_bulk_modulus_GPa": 61.7}, "structure": {"cell": {"a": 3.97, "c": 12.964}, "sites": [["Ba", "2a", 0, 0, 0], ["Fe", "4b", 0, 0.5, 0.2421], ["As", "2a", 0, 0, 0.3505], ["P", "2a", 0, 0, 0.6482]], "relaxed_in": "r²SCAN", "starting_structure": "a calculated one from the Open Quantum Materials Database"}, "ground_state": {"method": "r²SCAN", "program": "dft", "energy_above_hull_meV_per_atom": 5, "magnetic_order": "antiferromagnetic"}, "notes_on_the_results": {"notes": ["With 2% less and more volume (steps of 0.02 in ln V), and the shape and atoms relaxed, in the same magnetic order, the pressure changes by +1.28 and −1.18 GPa, which is a bulk modulus of 61.7 GPa. Each 1% of volume changes a by 0.31% and c by 0.39%.", "The integral of the spin density's size, which is 1.25 μB per atom, changes by −1.33% when squeezed and by +1.22% when stretched, so d ln m/d ln V is 0.64.", "The remaining notes are on the crystal's structure and ground state.", "In its magnetic order, a distortion strains the crystal by up to 2.1%, which is averaged out in the structure that is given."]}, "run_times": {"this_property": ["r²SCAN relaxation in a fixed cell, 6 runs (10 atoms, 480 k-points, spin-polarised): from 24 s (1 step) to 38 s (3 steps) on 16 vCPUs (AMD EPYC), summing to 3.1 min."]}}